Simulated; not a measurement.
{"formula": "Ca2CuIn3", "space_group": "Pmm2", "property": "optical response and colour of a metal", "method": {"name": "r²SCAN", "program": "dft", "known_error": "In our tests on 21 metals, its reflectance near 633 nm missed the measured one by 4 percentage points in the median, but by 19 to 28 in copper, TiN and AuAl₂, and in an earlier test by 38 in VN."}, "notes": ["The spectrum is that of independent particles, without local fields or spin–orbit coupling. The free electrons' damping isn't calculated, but taken as 0.1 eV. The transitions between bands are smeared by 0.1 eV, and their lifetimes, which would smooth peaks and dips, are left out.", "A reflectance is a flat surface's at normal incidence, and the colour is that of its mirror reflection in daylight. They and ε are means over polarisations. The film is free-standing and has that mean ε, and the sunlight is AM1.5G. The sphere is far smaller than the wavelength, and a value for a range is a mean over photon energy.", "The lowest plasmon is taken as the first energy at which ε₁ rises through zero with an ε₂ under 2, or under 5 if that zero is sharp. The strongest peak of energy loss can lie far higher. Over 8 eV ε₁ often grazes zero, so the plasmon can be many eV wide, and another zero could have counted. Its energy hasn't been tested against measurement."], "structure": {"cell": {"a": 3.714, "b": 4.786, "c": 8.364}, "sites": [["Ca", "1a", 0, 0, 0], ["Ca", "1b", 0, 0.5, 0.4695], ["Cu", "1c", 0.5, 0, 0.3082], ["In", "1c", 0.5, 0, 0.626], ["In", "1d", 0.5, 0.5, 0.1633], ["In", "1d", 0.5, 0.5, 0.817]], "relaxed_in": "r²SCAN", "starting_structure": "a calculated one from the Alexandria database"}, "values": {"unscreened_plasma_energy_of_free_electrons_eV": 5.02, "least_unscreened_plasma_energy_over_polarisations_eV": 3.34, "polarisation_of_plasmon_and_onset": "along a", "lowest_plasmon_eV": 11.33, "interband_onset_eV": null, "reflectance_percent": {"450 nm": 50, "550 nm": 56, "633 nm": 66, "650 nm": 69}, "permittivity_at_633_nm": {"ε1": -9.6, "ε2": 22}, "interband_ε2": {"0.5 eV": 24, "0.75 eV": 21, "1 eV": 13, "1.25 eV": 12, "1.5 eV": 23, "2 eV": 19, "3 eV": 10, "5 eV": 4.9}, "plasmonic_quality_−ε1/ε2_at_633_nm": 0.45, "colour_CIELAB": {"L*": 80, "a*": 3, "b*": 6, "C*": 7}, "sunlight_absorbed_by_an_opaque_piece_percent": 36, "daylight_through_a_10_nm_film_percent": 29, "width_of_hyperbolic_range_eV": 0.18, "absorption_of_a_small_sphere_in_water_um2_per_um3": {"400 to 700 nm": 24, "700 to 1350 nm": 3.4}, "mean_interband_ε2_from_800_to_2500_nm": 18}, "ground_state": {"method": "r²SCAN", "program": "dft", "energy_above_hull_meV_per_atom": 56, "magnetic_order": "none"}, "notes_on_the_results": {"notes": ["The free electrons' plasma energy is 5.02 eV (7.2 along a, 3.5 along b and 3.3 along c). The plasmon is given for light polarised along a, where the crystal conducts best. That polarisation's ε₁ first rises through zero at 2.21 eV, but with an ε₂ of 6.0 that is too damped to count as a plasmon. The lowest zero that is sharp, or has little loss, is the plasmon at 11.33 eV.", "Up to 8 eV, the mean ε₂ of the transitions between bands has a local peak of 29 at 1.7 eV. For light polarised along a, the ε₂ of the transitions between bands is already over 1 at 0.3 eV, the lowest energy that is looked at, so no onset is given. A clear window, in which it stays under 1 just above the plasmon, is looked for only where the plasmon lies under 5 eV.", "At 633 nm, depending on the polarisation, it reflects 62% along a, 67% along b and 69% along c, a contrast of 7 points.", "Between 0.5 and 5 eV, a small sphere of it in water absorbs with its most prominent peak at 1.97 eV, where its cross-section for each volume is 25 μm² per μm³ and ε is −4.0 + 3.4i for the polarisation that absorbs most. By 5 eV that cross-section has risen further, to 105. The sphere's plasmon needs ε₁ near −3.5 and a small ε₂.", "From 1.18 eV to 1.36 eV the crystal is hyperbolic: ε₁ is negative for one polarisation and positive for another, and in both larger in size than ε₂. The loss matters least at 1.28 eV, where ε is −27 + 4.2i along a, 10 + 20i along b and 23 + 18i along c. Its lower end is set by the positive ε₁, and just beyond it ε is 13 + 14i along c. Its upper end is set by the positive ε₁, and just beyond it ε is 27 + 28i along c.", "The remaining notes are on the crystal's structure and ground state.", "Another structure of this formula, one from the Materials Project in space group Cm, lies 17 meV per atom below the crystal."]}, "run_times": {"this_property": ["r²SCAN single point with independent-particle optics (6 atoms, 392 k-points, 196-point k-mesh for the optics, 93 bands, k·p interpolation between the k-points): 2.1 min on 4 vCPUs (Intel Xeon)."]}}